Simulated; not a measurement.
{"formula": "Y6NiAl2", "space_group": "P-62m", "property": "relaxed structure and formation energy", "method": {"name": "r²SCAN", "program": "dft", "known_error": "On magnetic metals in our tests, it missed measured formation enthalpies by 0.08 eV per atom and volumes by 2% on average. Its competing phases and elements may have used any of our builds. Put on one zero, their energies agreed within 0.13 meV per atom in nine of ten, but about one magnetic run in fifty ended in another state."}, "notes": ["A learned potential took the relaxation's first steps, and DFT finished it. No distortion of lower symmetry was looked for, except any that an order of spins or orbitals brings, so the crystal may be unstable against one.", "The hull is built from a list of measured and predicted phases of these elements, in the same method. Most of those were relaxed by a learned potential and then loosely by DFT, which in a few left the potential's cell as it was.", "In our tests the cohesive energies of 22 transition metals missed by 0.4 eV per atom on average, and a compound carries its elements' errors in proportion.", "The states at the Fermi level are averaged over about 0.1 eV.", "A label such as Y1 counts that element's sites, in the structure's order.", "The formation energy is relative to hcp Y (ferromagnetic in r²SCAN, unlike the real metal; the moments lower that metal by about 40 meV per Y atom), ferromagnetic fcc Ni and fcc Al.", "Our list of phases has no other structure of this formula, so none was compared.", "r²SCAN can give a metal moments that are too large, or that the real one lacks, and can choose the wrong order."], "structure": {"cell": {"a": 8.575, "c": 3.758}, "sites": [["Y", "3f", 0.4061, 0, 0], ["Y", "3g", 0.758, 0, 0.5], ["Ni", "1a", 0, 0, 0], ["Al", "2d", "1/3", "2/3", 0.5]], "relaxed_in": "r²SCAN", "before_relaxation": {"source": "a calculated one from the Alexandria database", "space_group": "P-62m", "cell": {"a": 8.582, "c": 3.709}, "sites": [["Y", "3f", 0.4034, 0, 0], ["Y", "3g", 0.7572, 0, 0.5], ["Ni", "1a", 0, 0, 0], ["Al", "2d", "1/3", "2/3", 0.5]]}}, "values": {"formation_energy_eV_per_atom": -0.296, "energy_above_hull_meV_per_atom": 31, "cohesive_energy_eV_per_atom": 4.36, "band_gap_eV": 0.0, "states_at_fermi_level_per_eV_per_atom": 0.72, "unenhanced_sommerfeld_coefficient_mJ_per_K2_per_mol_of_atoms": 1.69, "density_g_per_cm3": 4.48, "volume_Å3_per_atom": 26.59, "magnetic_order": "ferromagnetic", "kind_of_order_is_decided_in_this_method": true, "net_moment_μB_per_formula_unit": 3.02, "dimensions_of_bonding": 3, "is_polar": false, "nearest_neighbours_Å": {"Y–Ni": 2.8, "Y–Al": 3.21}, "neighbours": {"Y1": "4 Al at 3.21 Å, 1 Ni at 3.48 Å and 8 Y (2 at 3.55, 4 at 3.57 and 2 at 3.76 Å)", "Y2": "2 Ni at 2.80 Å (84° apart), 2 Al at 3.32 Å and 8 Y (2 at 3.55, 4 at 3.57 and 2 at 3.60 Å)", "Ni": "9 Y (6 at 2.80 and 3 at 3.48 Å)", "Al": "9 Y (6 at 3.21 and 3 at 3.32 Å)"}, "shortest_distances_of_other_pairs_Å": {"Ni–Ni": 3.76, "Al–Al": 3.76}, "lowest_mixture_of_other_formulas": [{"formula": "Y8NiAl3", "space_group": "P6_3mc", "share_of_atoms": 0.667, "formation_energy_eV_per_atom": -0.332, "structure_is_by_analogy": true}, {"formula": "Y4NiAl", "space_group": "F-43m", "share_of_atoms": 0.333, "formation_energy_eV_per_atom": -0.316, "structure_is_by_analogy": true}], "energy_above_that_mixture_meV_per_atom": 31}, "notes_on_the_results": {"notes": ["The relaxed crystal is itself among the listed phases, one from Alexandria."]}, "run_times": {"relaxation_and_ground_state": ["The learned potential PET-OMat, first guess at the structure, which DFT may not use (9 atoms): 8 s on 4 vCPUs (Intel Xeon).", "r²SCAN single point, 7 runs: from 12 s (9 atoms, 160 k-points, light settings) to 60 s (9 atoms, 468 k-points, spin-polarised) on 4 vCPUs (AMD EPYC), summing to 3.8 min.", "r²SCAN single point, 5 runs (spin-polarised): from 17 s (18 atoms, 80 k-points, light settings) to 60 s (18 atoms, 198 k-points) on 16 vCPUs (AMD EPYC), summing to 3.5 min.", "r²SCAN relaxation, 3 runs (spin-polarised): from 12 s (9 atoms, 250 k-points, 5 steps) to 37 s (18 atoms, 84 k-points, 4 steps) on 16 vCPUs (AMD EPYC), summing to 77 s.", "r²SCAN single point with band energies (9 atoms, 468 k-points, bands at 108 k-points, spin-polarised): 31 s on 16 vCPUs (AMD EPYC).", "Together these used 1.7 vCPU-hours."]}}